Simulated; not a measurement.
{"formula": "C14H10Cl2N4", "space_group": "C2/c", "property": "spin–orbit splittings at the band edges", "method": {"name": "r²SCAN with spin–orbit coupling", "program": "dft", "known_error": "In our tests on 11 semiconductors with no atom heavier than tellurium, r²SCAN's split-off energies were typically 5% under the measured ones (in Carrier and Wei, arXiv:cond-mat/0403409), while its gaps are usually too narrow, and its spin splittings have had only one test against measurement (Sakano et al., arXiv:1205.3005)."}, "notes": ["The bands, and so the gap, were made self-consistent with spin–orbit coupling, with no atom moved.", "The crystal has an inversion, which with time reversal keeps every level twofold, so no band's spins are split.", "Coordinates of k are in the reciprocal axes of the conventional cell.", "The remaining notes are on the crystal's structure and ground state.", "In a crystal of molecules, the gap in r²SCAN+rVV10 was typically 35 to 45% narrower than by G₀W₀ in our tests."], "values": {"r²SCAN_gap_without_the_coupling_eV": 2.56, "r²SCAN_gap_with_the_coupling_eV": 2.56, "valence_top_at": "Γ", "conduction_bottom_at": "near k = (0.99, 0, 0.01)", "valence_spin_splitting_meV": 0, "valence_spin_splitting_coefficient_α_eV_Å": 0, "conduction_spin_splitting_meV": 0, "conduction_spin_splitting_coefficient_α_eV_Å": 0}, "structure": {"cell": {"a": 16.114, "b": 9.038, "c": 10.43, "beta": 123.24}, "sites": [["C", "8f", 0.0973, 0.0067, 0.3333], ["C", "8f", 0.0909, 0.4504, 0.9504], ["C", "8f", 0.1284, 0.4428, 0.3995], ["C", "8f", 0.1549, 0.355, 0.0687], ["C", "8f", 0.2042, 0.0223, 0.9103], ["C", "8f", 0.2299, 0.4309, 0.4677], ["C", "8f", 0.2435, 0.1305, 0.8624], ["H", "8f", 0.0116, 0.4383, 0.8967], ["H", "8f", 0.0768, 0.0291, 0.1219], ["H", "8f", 0.0794, 0.3676, 0.3074], ["H", "8f", 0.126, 0.2685, 0.1058], ["H", "8f", 0.2395, 0.1517, 0.5703], ["N", "8f", 0.0447, 0.0522, 0.1811], ["N", "8f", 0.0558, 0.0022, 0.4086], ["Cl", "8f", 0.1649, 0.2547, 0.7198]], "relaxed_in": "r²SCAN+rVV10", "starting_structure": "a measured one from the Crystallography Open Database"}, "ground_state": {"method": "r²SCAN+rVV10", "program": "dft", "energy_above_hull_meV_per_atom": 366, "magnetic_order": "none"}, "notes_on_the_results": {"notes": ["Without the coupling, neither edge is a threefold level that lies clear of the other bands, so no split-off energy is given.", "The remaining notes are on the crystal's structure and ground state.", "Its volume ends 6% smaller than in the measured structure from which it began. The calculation leaves out thermal and zero-point expansion."]}, "run_times": {"this_property": ["r²SCAN single point, 2 runs (60 atoms): 9 s (16 k-points) and 25 s (72 k-points) on 16 vCPUs (Intel Xeon).", "r²SCAN single point with band energies, 2 runs (60 atoms, 16 k-points): 9 s (bands at 10 k-points) and 26 s (bands at 46 k-points) on 16 vCPUs (Intel Xeon).", "r²SCAN+SOC single point with band energies (60 atoms, 16 k-points, with a search for the band edges over many further k-points): 33 s on 16 vCPUs (Intel Xeon).", "Together these used 27 vCPU-minutes."]}}